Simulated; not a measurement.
{"formula": "AlVO4", "space_group": "P-1", "property": "point defect", "of": {"defect": "V on Al's site", "site": ["Al", "2i", 0.2509, 0.8003, 0.0918]}, "method": {"name": "r²SCAN supercell at one k-point, searched from several starting structures in PBEsol, relaxed in VASP, given its energies by single points in our DFT code, corrected for its size, and set against HSE06's band edges", "program": "VASP 6.6.1 for the supercells' structures, with our DFT code for their energies, our DFT code for the band edges and the permittivity, and pydefect 0.10.1 for the correction", "known_error": "This sort of defect wasn't checked systematically, but donors' levels deeper than 0.1 eV were 0.4 eV from measured ones on average, and anion vacancies' 0.6 eV; formation energies were 0.5 eV off for Schottky and Frenkel pairs, nearly all in halides, and a like calculation of neutral oxygen vacancies was 0.8 eV off. All those tests but the oxygen vacancies' had VASP's energies for the supercells, and not our DFT code's. The cells weren't relaxed again in our DFT code, which would usually change the energies only slightly. A capture's relaxation and emission peak are more sensitive to that."}, "notes": ["Where V has a partly filled d or f shell, its levels are less sure, since r²SCAN misplaces such a shell.", "Only the nearest neighbours are listed, so longer bonds may be left out. In such a compound of V, HSE06's gap may be too wide as well as too narrow, and the levels' depths err with it. The edges' error also passes into the formation energies of charged states, and of those with a shallow or localised carrier.", "The remaining notes are on the crystal's structure and ground state.", "In our tests on thirteen oxides of pentavalent V, the gap in r²SCAN was from 13% narrower than the measured one to 30% wider, and more often wider."], "caution": "Some of these results are doubtful; see the notes after them.", "structure": {"cell": {"a": 6.523, "b": 7.744, "c": 9.12, "alpha": 96.21, "beta": 107.21, "gamma": 101.43}, "sites": [["Al", "2i", 0.0372, 0.1926, 0.4924], ["Al", "2i", 0.2509, 0.8003, 0.0918], ["Al", "2i", 0.4609, 0.383, 0.7101], ["V", "2i", 0.0029, 0.4963, 0.7552], ["V", "2i", 0.196, 0.1002, 0.8438], ["V", "2i", 0.4831, 0.1997, 0.3751], ["O", "2i", 0.0426, 0.2007, 0.9255], ["O", "2i", 0.0492, 0.0233, 0.6427], ["O", "2i", 0.0492, 0.349, 0.3522], ["O", "2i", 0.1553, 0.3684, 0.6741], ["O", "2i", 0.1594, 0.5976, 0.9319], ["O", "2i", 0.2486, 0.6353, 0.2365], ["O", "2i", 0.2529, 0.7972, 0.5326], ["O", "2i", 0.2577, 0.935, 0.9342], ["O", "2i", 0.3546, 0.2267, 0.5239], ["O", "2i", 0.3582, 0.0093, 0.246], ["O", "2i", 0.4562, 0.2427, 0.8612], ["O", "2i", 0.4778, 0.3818, 0.2852]], "relaxed_in": "r²SCAN", "starting_structure": "a calculated one from the Materials Project"}, "values": {"host_band_gap_eV": 4.72, "stable_charges": [2, 1, 0, -1], "transition_levels": [{"charges": "+2/+1", "above_valence_band_eV": 1.57, "below_conduction_band_eV": 3.15}, {"charges": "+1/0", "above_valence_band_eV": 2.56, "below_conduction_band_eV": 2.16}, {"charges": "0/-1", "above_valence_band_eV": 3.66, "below_conduction_band_eV": 1.06}], "formation_energy_with_fermi_level_at_valence_band_top_eV": {"+2": -4.01, "+1": -2.44, "0": 0.12, "-1": 3.77}, "formation_energy_with_fermi_level_in_mid_gap_eV": -0.08, "growth_for_these_energies": {"favours_the_defect": "most", "chemical_potentials_from_elements_at_0_K_eV": {"V": -3.98, "Al": -5.37}, "in_equilibrium_with": ["solid V₉O₁₇", "solid V₆O₁₃ from the Materials Project"]}, "opposite_growth": {"chemical_potentials_from_elements_at_0_K_eV": {"V": -6.12, "Al": -6.62}, "in_equilibrium_with": ["O₂ gas at 1000 K and 1 bar", "solid Al₂O₃ from the Materials Project"], "adds_to_formation_energy_eV": 0.89}, "unpaired_electrons": {"+2": 0, "+1": 1, "0": 2, "-1": 3}, "capture_of_a_carrier": {"charge_before": 0, "captures": "hole", "zero_phonon_line_eV": 2.56, "relaxation_energy_eV": 0.58, "mean_phonon_energy_meV": 99, "huang_rhys_factor": null, "classical_barrier_to_nonradiative_capture_eV": null, "emission_peak_if_radiative_eV": 1.98, "emission_width_at_300_K_eV": 0.58}}, "ground_state": {"method": "r²SCAN", "program": "our DFT code", "energy_above_hull_meV_per_atom": 0, "magnetic_order": "none"}, "notes_on_the_results": {"notes": ["Charges from +2 to −4 were calculated, in a supercell of 108 atoms whose images lie 10.7 Å apart. There, at one mean-value k-point, away from Γ, VASP relaxed 36 defect structures with PBEsol, and then, with r²SCAN, the best at each charge that the defect held. A relaxation stops, often at its first step in the second functional, once it is predicted to gain under 4 meV more in the first or 8 meV in the second, and that gain is counted. One that runs out of steps may have up to 50 meV left. The size correction (after Kumagai and Oba) uses a static permittivity of 7.8 to 9.4 by axis. Of three sites it is on the one that is lowest at a charge of +2, by 0.22 and 0.27 eV in PBEsol. Its other charges were started only there, and on another site its levels may differ.", "Aligned by the mean electrostatic potential, HSE06's valence-band top lies 0.73 eV below r²SCAN's, and its conduction-band bottom 0.53 eV above r²SCAN's, whose gap is 3.45 eV with the supercell's settings. Unless it is said below, a deep level stays put while those edges move, so its depth changes by that edge's shift.", "The formation energies and levels are from single points in our DFT code with r²SCAN, at the same k-point, on the structures that VASP relaxed: the perfect cell's and the defect's at charges of +2, +1, 0, −1, −2 and −4. The elements' energies are our DFT code's too, as the chemical potentials are. The structures, the spins, the orbitals that decide which states count and the relaxation that follows a capture are VASP's. So are r²SCAN's own gap and band edges above, and the energy by which the perfect crystal traps a carrier, which therefore compares only roughly with the energies here.", "At a charge of +2, it has 6 O at 1.77 to 1.98 Å, where Al had 6 O at 1.87 to 1.93 Å. At a charge of +1, with one unpaired electron and 77% of the atoms' spin on one V, it has 6 O at 1.83 to 2.00 Å, where Al had 6 O at 1.87 to 1.93 Å. At a charge of 0, with two unpaired electrons and 68% of the atoms' spin on one V, it has 6 O at 1.89 to 2.03 Å, where Al had 6 O at 1.87 to 1.93 Å. At a charge of −1, with three unpaired electrons and 52% of the atoms' spin on one V, it has 6 O at 1.88 to 2.06 Å, where Al had 6 O at 1.87 to 1.93 Å.", "At a charge of 0 the defect can capture a hole from the valence-band top, which frees 2.56 eV. The atoms then move, by 0.9 amu^½ Å in mass-weighted distance, and give 0.58 eV to phonons, so the emission peaks at 1.98 eV. Of that relaxation, 0.28 eV is the correction for the cell's size, mostly for the ions' polarisation beyond it. The motion and its forces are only those within the cell. By the forces that set off that motion, the phonons' mean energy is 99 meV. That makes the band 0.56 eV wide at half its height in the cold, and 0.58 eV at 300 K. The classical barrier to capture and the Huang–Rhys factor are too sensitive to the small forces that were left on the initial structure to be given. Any error in HSE06's gap passes into these energies. Stiff modes rule the phonons' mean energy, so a Huang–Rhys factor made from it would be a lower bound. This isn't the light of a transition within V's own d or f shells, which wasn't calculated. The hole is taken from its band's edge, though by this method it first traps itself in this crystal, by 0.53 eV, which would lower the zero-phonon line by as much. In our tests in GaN, this method's emission peaks were 0.15 to 0.9 eV too low.", "These numbers aren't settled, and are only for information. With the Fermi level at the valence-band top, the formation energy came out at 20.46 eV at a charge of −4.", "With the Fermi level at the valence-band top, the formation energy is 9.51 eV at a charge of −2. By these runs that charge is never stable, and in a larger cell the defect may not keep it.", "O₂ is taken as no richer than at 1000 K and 1 bar, and all else is at 0 K. With the Fermi level less than 2.44 eV above the valence-band top, or less than 0.94 eV below the conduction-band bottom, its energy is below zero, so it would form until it had pushed the Fermi level back."]}, "run_times": {"this_property": ["Our DFT code, r²SCAN single point (36 atoms, 24 k-points): 8 s on 16 vCPUs (AMD EPYC).", "Our DFT code, r²SCAN single point, 7 runs (108 atoms, 1 k-point): from 32 s (charged cell) to 2.1 min (spin-polarised, charged cell) on 4 vCPUs (Intel Xeon), summing to 8.2 min.", "Our DFT code, HSE06 single point with band energies (36 atoms, 12 k-points, bands at 4 k-points): 3.2 min on 16 vCPUs (AMD EPYC).", "Our DFT code, r²SCAN single point with band energies (36 atoms, 60 k-points, bands at 4 k-points): 13 s on 16 vCPUs (AMD EPYC).", "Our DFT code, r²SCAN DFPT Γ-point phonons, permittivity and Born charges with their ground state (36 atoms, 24 k-points, further k-points of its own for the field's response): 1.7 min on 16 vCPUs (AMD EPYC).", "pydefect, finite-size charge corrections, 36 runs: 2 to 3 s each on 4 vCPUs, summing to 81 s.", "Its runs, timed or not, include those on the perfect crystal, and any on an element, but not those behind its hull of competing phases."]}}